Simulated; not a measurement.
{"formula": "Gd4GaSbS9", "space_group": "Aea2", "property": "magnetic ground state among collinear orders", "method": {"name": "r²SCAN", "program": "dft", "known_error": "On compounds whose moments are Gd's in our tests, it told rightly whether a magnet has a net moment or is an antiferromagnet in 74 of 88, and gave a net moment to 14 of the 68 antiferromagnets. Its competing phases and elements may have used any of our builds. Put on one zero, their energies agreed within 0.13 meV per atom in nine of ten, but about one magnetic run in fifty ended in another state."}, "notes": ["The moments are spins alone, and a site's is that within a sphere whose radius is about 0.4 of its atom's shortest bond.", "A label such as Gd1 counts that element's sites, in the structure's order.", "The values with spin–orbit coupling rest on a further run, with no atom moved and the spins started along c. All the others leave it out.", "The gap in r²SCAN is typically 20 to 30% too narrow, by our tests."], "caution": "Some of these results are doubtful; see the notes after them.", "structure": {"cell": {"a": 13.603, "b": 13.979, "c": 14.227}, "sites": [["Gd", "8b", 0.0995, 0.1719, 0], ["Gd", "8b", 0.1041, 0.1102, 0.4509], ["Gd", "8b", 0.185, 0.1661, 0.718], ["Gd", "8b", 0.1878, 0.3906, 0.4909], ["Ga", "8b", 0.0909, 0.3951, 0.227], ["Sb", "8b", 0.1141, 0.4213, 0.7633], ["S", "4a", 0, 0, 0.0069], ["S", "4a", 0, 0, 0.6359], ["S", "8b", 0.011, 0.1925, 0.8198], ["S", "8b", 0.0697, 0.2536, 0.5747], ["S", "8b", 0.0812, 0.0936, 0.2543], ["S", "8b", 0.0997, 0.4097, 0.935], ["S", "8b", 0.1882, 0.3019, 0.1324], ["S", "8b", 0.1977, 0.4865, 0.3143], ["S", "8b", 0.2451, 0.2326, 0.3861], ["S", "8b", 0.247, 0.0581, 0.0702]], "relaxed_in": "r²SCAN", "starting_structure": "a measured one from the Crystallography Open Database"}, "values": {"magnetic_order": "antiferromagnetic", "kind_of_order_is_decided_in_this_method": false, "net_moment_μB_per_formula_unit": 0.0, "site_moments_μB": {"Gd1": [6.97, -6.97], "Gd2": [6.96, -6.96], "Gd3": [6.97, -6.97], "Gd4": [6.97, -6.97]}, "with_spin_orbit": {"sizes_of_spin_moments_μB": {"Gd": 6.94}}, "without_it_on_the_same_k_points": {"sizes_of_spin_moments_μB": {"Gd": 6.97}}, "list_of_orders": [{"order": "spins opposed in all of the Gd1–Gd4 pairs at 4.01 Å, all of the Gd2–Gd3 pairs at 4.03 Å, none of the Gd1–Gd4 pairs at 4.11 Å, all of the Gd1–Gd3 pairs at 4.18 Å, none of the Gd3–Gd4 pairs at 5.28 Å, all at 5.32 Å and all of the Gd1–Gd3 pairs at 5.45 Å", "energy_meV_per_magnetic_atom": -2.0}, {"order": "the ground state's order (spins opposed in all of the Gd1–Gd4 pairs at 4.01 Å, all of the Gd2–Gd3 pairs at 4.03 Å, none of the Gd1–Gd4 pairs at 4.11 Å, none of the Gd1–Gd3 pairs at 4.18 Å, all of the Gd3–Gd4 pairs at 5.28 Å, all at 5.32 Å and all of the Gd1–Gd3 pairs at 5.45 Å)", "energy_meV_per_magnetic_atom": -2.0}, {"order": "spins opposed in none of the Gd1–Gd4 pairs at 4.01 Å, all of the Gd2–Gd3 pairs at 4.03 Å, all of the Gd1–Gd4 pairs at 4.11 Å, none of the Gd1–Gd3 pairs at 4.18 Å, all of the Gd3–Gd4 pairs at 5.28 Å, all at 5.32 Å and all of the Gd1–Gd3 pairs at 5.45 Å", "energy_meV_per_magnetic_atom": -1.9}, {"order": "parallel spins", "energy_meV_per_magnetic_atom": 0}]}, "ground_state": {"method": "r²SCAN", "program": "dft", "energy_above_hull_meV_per_atom": 0}, "notes_on_the_results": {"notes": ["By their coarse meshes of k-points, the list's energies can be several meV off.", "The magnetic order is undecided, since the lowest states are too close to rank with confidence. One of them has a net moment of 3.5 μB per formula unit, and the values are for another. Spins are opposed in all of the Gd1–Gd4 pairs at 4.01 Å and in all of the Gd2–Gd3 pairs at 4.03 Å. The pairs that S bridges at over 140° are Gd–S–Gd at 5.28 to 6.85 Å (142 to 176°), all opposed; and Gd–S–Gd at 5.47 Å (146°) and 6.69 Å (147°), all parallel.", "This is the lowest state found from 70 collinear starts. The list's distances and energies, per Gd, are from rougher runs with fewer k-points, on the structure relaxed from parallel spins. With the full k-points, and relaxed only where that promised a gain, this state lies 2.0 meV per Gd below parallel spins. Relaxing this order promised next to no gain, so its structure is the one to which the parallel start relaxed. The list leaves out further states, from −1.9 up."]}}